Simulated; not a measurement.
{"formula": "Sr4Bi2O", "space_group": "I4/mmm", "property": "Bader charges", "method": {"name": "r²SCAN+rVV10, with Bader's analysis of the density", "program": "our DFT code", "known_error": "In our tests on over 100 crystals, our DFT code's and VASP's mean charges of an element differed by 0.01 e in the median, and by about 0.3 e at most, in perchlorates, where our DFT code's match a calculation with all the electrons."}, "notes": ["A Bader charge is not an oxidation state: in a salt it's usually smaller, and in an alloy it also counts how the atoms share the space.", "Our own script averages the atoms' charges, and gives any maximum of the density on a bond between two like atoms of a non-metal or metalloid to those atoms.", "The values leave out spin–orbit coupling.", "The remaining notes are on the crystal's structure and ground state.", "Without spin–orbit coupling, the gap in r²SCAN+rVV10 of a compound of Pb, Bi or Po can be far wider than the real one, as it is in PbTe and Bi₂Te₃.", "With spin–orbit coupling a gap in r²SCAN+rVV10 is usually too narrow, so it needn't be nearer the real one than the gap without."], "structure": {"cell": {"a": 5, "c": 17.447}, "sites": [["Sr", "4c", 0, 0.5, 0], ["Sr", "4e", 0, 0, 0.1669], ["Bi", "4e", 0, 0, 0.361], ["O", "2a", 0, 0, 0]], "relaxed_in": "r²SCAN+rVV10", "starting_structure": "a calculated one from the Open Quantum Materials Database"}, "values": {"mean_charges_e": {"Sr": 1.4, "Bi": -2.02, "O": -1.55}, "mean_basin_volumes_Å3": {"Sr": 20.7, "Bi": 58.8, "O": 17.7}}, "ground_state": {"method": "r²SCAN+rVV10", "program": "our DFT code", "energy_above_hull_meV_per_atom": 0, "magnetic_order": "none"}, "run_times": {"this_property": ["Our DFT code, r²SCAN+rVV10 single point with Bader charges (7 atoms, 243 k-points): 21 s on 4 vCPUs (Intel Xeon)."]}}